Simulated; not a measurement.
{"material": "amorphous SiO₂/largely crystalline HfO₂ with an oxide layer of 75% Ho and 25% Gd", "family": "dipole layers between amorphous silica and largely crystalline hafnia", "design": {"dopant": "Ho", "codopant": "Gd", "share": 25}, "added_cations_1e14_per_cm2": {"Gd": 1.81, "Ho": 5.44}, "method": "Learned potentials made this structure. NEP89 quenched the two films, and PET-MAD relaxed them, and then, with every mass set to 25 u, melted the middle of the stack at 5000 K, held it at 3200 K for 4.5 ps, cooled it to 1400 K in 9 ps and then to 100 K, and relaxed it. r²SCAN in VASP at 420 eV (PAW, Γ point, dipole correction) then relaxed it for up to 12 steps, towards 0.12 eV/Å. Atoms tagged 0 stayed where the potentials put them, and those tagged 2 moved as one body. A threshold shift is the vacuum step of a blank, which is the same stack with a layer of HfO₂, less this stack's. The learned potential is poor for open 4f shells, so it melted Y in place of Gd, and only the DFT relaxation tells the two apart. There Gd is trivalent, with its 4f electrons held in the core, so their levels are left out of the gap. The learned potential is poor for open 4f shells, so it melted Y in place of Ho, and only the DFT relaxation tells the two apart. There Ho is trivalent, with its 4f electrons held in the core, so their levels are left out of the gap. Our DFT code has no PAW file of Eu, Gd or Yb with 4f in the core, so VASP calculated these cells. The undoped ones are our DFT code's.", "check_against_measurements": "This method missed its check: for six elements, differences between mean shifts were 0.32 V off, where 0.25 was allowed and predicting no change gives 0.44. That supports a large change's direction, and not its size. The other quantities are unchecked. Measured with Gd alone, in other stacks: about −0.35 V from a cap of unknown dose, though +0.11 V without the gate's silicon overlayer (Caraveo-Frescas et al., Applied Physics Letters, 2012). No measured shift was compared for Ho.", "limits": "There is no silicon channel, gate metal or fixed charge, and the layer was put at the interface by hand. The potentials have no explicit long-range electrostatics. PET-MAD's energies favour large dipoles more than r²SCAN's do, so it probably exaggerates differences between layers. The slab's free faces can set its gap. The melt's height is fixed by an assumed volume for each oxide, which the added thickness mostly repeats.", "note": "This is one small glass. Its step scatters from glass to glass by 0.6 to 1.2 V, depending on the layer, so only the mean of many is a prediction. A state's shares are of its weight inside VASP's PAW spheres, and another division would give other shares.", "caution": "Some of these results are doubtful; see the notes after them.", "zero_of_the_shifts": "The blank only adds HfO₂ to HfO₂, which should shift nothing, yet its vacuum step lies 0.26 ± 0.05 V from that of the stack with no layer, for an unknown cause. So the zero of these shifts is unsure by about that much, and those from the blank were mostly more negative than the measured ones. This layer's mean shift is negative from the blank and positive from the stack with no layer, so the calculation doesn't show which way it moves a threshold.", "threshold_shift_of_all_cells_V": {"mean": -0.245, "standard_error": 0.076, "cells": 127, "mean_from_the_stack_with_no_layer": 0.015}, "r2SCAN": {"vacuum_step_hafnia_less_silica_eV": -1.79, "slab_gap_eV": 3.498, "highest_filled_state_shares": {"O": 0.89, "Si": 0.0, "Hf": 0.04, "Gd": 0.01, "Ho": 0.06}, "lowest_empty_state_shares": {"O": 0.18, "Si": 0.0, "Hf": 0.81, "Gd": 0.0, "Ho": 0.01}, "threshold_shift_V": 0.7, "largest_force_left_eV_per_angstrom": 0.176, "dopants": {"Gd": {"effective_coordination_number": 5.78, "oxygen_bond_angstrom": 2.356, "share_of_its_oxygens_on_Si": 0.31, "share_of_its_oxygens_on_Hf": 0.77}, "Ho": {"effective_coordination_number": 5.48, "oxygen_bond_angstrom": 2.265, "share_of_its_oxygens_on_Si": 0.41, "share_of_its_oxygens_on_Hf": 0.7}}, "Si_O_Si_bridges": 40, "oxygens_on_one_Si": 15, "O_O_bonds": 0}, "structure_from_the_learned_potentials": {"cell_angstrom": [10.5, 10.5, 29.0], "elements": "O O O Si O O Si Si O O O O O O Si O O Si Si O O O Si O O Si Si Si Si O O O Si Si O O O O O O O O O Si O Si O O O O O O Si Si Si O Si O Si O Si O O Si O Si Si O O O O O O O Hf Hf O O O Hf O O O Hf O Hf Hf O O O O Hf O Hf O O Hf O Hf O Hf O O Hf O Hf O O O O O O Hf O O O O Hf Hf Hf O O O O O Hf O Hf O O O Hf Hf Hf O O Hf O Hf O O O O O O O Gd O Gd O O O Ho O O Ho Ho Ho O O Ho O Ho O", "tags": "01010100010011000111100111110000001010000111001100110011100000001111001121211112211112222111111121111222212212222111221122211112121121122122112111111111111111111111", "positions_angstrom": [[1.491, 1.993, 8.646], [1.493, 3.098, 14.567], [9.067, 2.102, 5.14], [5.946, 9.779, 10.609], [9.126, 8.83, 7.298], [9.706, 4.708, 14.486], [10.117, 4.784, 8.022], [3.852, 3.66, 6.309], [1.049, 8.034, 7.365], [5.231, 8.52, 9.896], [8.272, 7.332, 5.298], [5.706, 0.946, 7.867], [7.397, 2.216, 9.459], [0.308, 10.17, 8.774], [5.2, 6.271, 6.924], [8.322, 10.027, 5.103], [3.523, 3.583, 7.869], [0.663, 0.944, 9.672], [0.047, 3.48, 13.903], [3.703, 6.752, 12.416], [9.344, 8.818, 11.837], [2.605, 4.09, 5.397], [10.39, 8.672, 8.3], [1.597, 0.586, 10.914], [9.406, 6.14, 11.512], [8.384, 2.174, 10.732], [0.876, 7.802, 16.28], [9.861, 4.643, 11.205], [1.323, 4.971, 5.772], [8.034, 4.657, 5.494], [4.728, 7.453, 5.918], [4.507, 6.543, 8.371], [7.152, 0.854, 8.618], [3.943, 8.838, 6.214], [2.781, 7.695, 10.041], [4.949, 4.838, 6.219], [10.303, 4.587, 9.616], [9.481, 3.463, 7.318], [6.614, 1.457, 5.421], [8.233, 0.871, 7.399], [0.058, 4.29, 5.032], [7.225, 10.094, 9.612], [9.088, 10.153, 15.424], [4.0, 7.933, 9.043], [1.112, 4.947, 7.4], [1.286, 8.006, 5.752], [9.843, 1.693, 10.218], [2.9, 3.481, 10.551], [4.82, 10.1, 5.787], [6.773, 6.34, 7.185], [8.503, 3.714, 11.341], [10.185, 7.734, 9.585], [9.26, 3.594, 5.701], [5.319, 1.043, 6.277], [2.632, 3.059, 9.094], [2.929, 9.246, 12.207], [2.087, 0.137, 12.415], [9.29, 6.03, 7.383], [9.034, 8.709, 5.673], [0.013, 8.662, 5.024], [8.076, 6.075, 6.301], [2.578, 8.879, 5.364], [1.52, 6.485, 5.275], [8.101, 0.973, 5.776], [6.324, 9.418, 12.163], [2.649, 7.708, 11.685], [10.114, 7.596, 11.228], [6.56, 7.697, 19.429], [3.565, 8.89, 7.793], [4.25, 2.17, 5.881], [5.05, 0.581, 10.857], [7.785, 1.38, 11.968], [6.821, 5.407, 23.27], [6.784, 1.193, 14.301], [4.108, 5.644, 23.37], [5.827, 5.218, 15.647], [5.391, 1.659, 17.06], [3.309, 9.421, 21.149], [9.185, 8.906, 18.599], [4.225, 1.742, 23.409], [8.132, 0.293, 23.412], [5.705, 0.184, 19.868], [6.13, 3.921, 19.875], [8.459, 7.395, 19.719], [3.808, 6.938, 19.298], [6.89, 7.335, 22.583], [1.326, 3.6, 21.8], [5.187, 7.357, 23.802], [10.406, 3.525, 23.389], [10.034, 1.405, 17.333], [9.31, 5.971, 18.584], [4.18, 4.861, 19.468], [0.931, 0.119, 19.829], [3.449, 6.842, 17.108], [8.254, 1.373, 21.016], [7.776, 2.058, 18.483], [9.483, 9.115, 23.205], [1.296, 7.23, 17.827], [4.63, 10.346, 16.305], [6.315, 5.505, 13.779], [9.674, 1.799, 19.215], [7.949, 8.093, 23.976], [8.236, 6.217, 21.438], [9.099, 5.144, 22.963], [5.616, 1.991, 21.976], [4.824, 8.712, 19.638], [2.639, 2.151, 22.327], [4.819, 5.432, 21.555], [4.753, 5.177, 17.541], [2.254, 5.057, 22.806], [2.903, 0.034, 23.569], [8.408, 9.048, 21.494], [6.31, 3.913, 21.821], [0.913, 9.372, 16.781], [7.334, 3.739, 15.817], [2.285, 4.739, 20.325], [10.182, 6.804, 23.449], [4.098, 8.971, 23.039], [8.001, 8.491, 16.066], [5.258, 0.794, 12.903], [4.556, 3.692, 23.884], [5.416, 0.052, 23.529], [7.944, 3.332, 22.868], [4.705, 9.858, 14.413], [10.48, 3.568, 19.076], [0.784, 5.427, 19.054], [4.209, 4.029, 15.049], [9.31, 1.836, 22.746], [5.323, 2.812, 12.738], [0.131, 0.387, 23.356], [3.955, 2.9, 18.955], [5.819, 1.98, 18.978], [6.752, 0.152, 21.903], [0.599, 8.991, 18.799], [2.901, 0.977, 16.247], [2.802, 7.385, 23.265], [1.612, 0.255, 21.836], [7.338, 6.531, 16.452], [1.218, 6.862, 22.058], [5.723, 8.806, 21.636], [0.264, 1.93, 21.271], [10.493, 5.152, 21.41], [0.76, 8.831, 22.172], [4.784, 7.029, 15.631], [0.57, 7.33, 20.141], [0.396, 3.935, 12.281], [3.333, 3.556, 12.961], [0.867, 0.002, 13.443], [7.805, 1.358, 16.282], [1.087, 7.357, 11.886], [3.183, 1.272, 12.917], [7.419, 8.392, 14.274], [7.338, 3.32, 13.505], [9.546, 2.187, 14.135], [6.651, 9.845, 16.748], [5.404, 7.694, 13.561], [8.508, 10.146, 13.245], [8.967, 5.223, 16.424], [4.031, 8.932, 17.711], [2.247, 4.974, 17.676], [0.702, 0.788, 15.477], [2.181, 7.32, 15.522], [3.288, 3.098, 16.725], [9.882, 7.334, 15.946]]}, "structure_after_r2SCAN": {"cell_angstrom": [10.5, 10.5, 29.0], "elements": "O O O Si O O Si Si O O O O O O Si O O Si Si O O O Si O O Si Si Si Si O O O Si Si O O O O O O O O O Si O Si O O O O O O Si Si Si O Si O Si O Si O O Si O Si Si O O O O O O O Hf Hf O O O Hf O O O Hf O Hf Hf O O O O Hf O Hf O O Hf O Hf O Hf O O Hf O Hf O O O O O O Hf O O O O Hf Hf Hf O O O O O Hf O Hf O O O Hf Hf Hf O O Hf O Hf O O O O O O O Gd O Gd O O O Ho O O Ho Ho Ho O O Ho O Ho O", "tags": "01010100010011000111100111110000001010000111001100110011100000001111001121211112211112222111111121111222212212222111221122211112121121122122112111111111111111111111", "positions_angstrom": [[1.491, 1.993, 8.646], [1.427, 3.195, 14.558], [9.067, 2.102, 5.14], [5.855, 9.819, 10.522], [9.126, 8.83, 7.298], [9.81, 4.956, 14.497], [10.117, 4.784, 8.022], [3.852, 3.66, 6.309], [1.049, 8.034, 7.365], [5.159, 8.499, 9.924], [8.272, 7.332, 5.298], [5.706, 0.946, 7.867], [7.413, 2.238, 9.417], [0.274, 10.188, 8.73], [5.2, 6.271, 6.924], [8.322, 10.027, 5.103], [3.523, 3.583, 7.869], [0.641, 0.943, 9.643], [-0.014, 3.642, 13.914], [3.537, 6.647, 12.354], [9.24, 8.863, 11.781], [2.605, 4.09, 5.397], [10.39, 8.672, 8.3], [1.591, 0.512, 10.839], [9.298, 6.18, 11.486], [8.383, 2.21, 10.701], [0.63, 7.898, 15.992], [9.809, 4.7, 11.186], [1.323, 4.971, 5.772], [8.034, 4.657, 5.494], [4.728, 7.453, 5.918], [4.507, 6.543, 8.371], [7.152, 0.854, 8.618], [3.943, 8.838, 6.214], [2.701, 7.682, 10.007], [4.949, 4.838, 6.219], [10.288, 4.62, 9.617], [9.481, 3.463, 7.318], [6.614, 1.457, 5.421], [8.233, 0.871, 7.399], [0.058, 4.29, 5.032], [7.186, 10.078, 9.587], [8.861, 10.276, 15.218], [3.948, 7.912, 9.035], [1.112, 4.947, 7.4], [1.286, 8.006, 5.752], [9.85, 1.72, 10.226], [2.763, 3.633, 10.49], [4.82, 10.1, 5.787], [6.773, 6.34, 7.185], [8.462, 3.756, 11.302], [10.148, 7.743, 9.575], [9.26, 3.594, 5.701], [5.319, 1.043, 6.277], [2.576, 3.113, 9.058], [2.884, 9.213, 12.188], [2.051, 0.144, 12.364], [9.29, 6.03, 7.383], [9.034, 8.709, 5.673], [0.013, 8.662, 5.024], [8.076, 6.075, 6.301], [2.578, 8.879, 5.364], [1.52, 6.485, 5.275], [8.101, 0.973, 5.776], [6.211, 9.544, 12.088], [2.538, 7.686, 11.647], [10.015, 7.63, 11.206], [6.225, 7.842, 19.186], [3.565, 8.89, 7.793], [4.25, 2.17, 5.881], [4.948, 0.63, 10.682], [7.718, 1.431, 11.906], [6.422, 5.552, 22.969], [6.543, 1.422, 14.116], [3.71, 5.789, 23.069], [5.627, 5.394, 15.48], [5.135, 1.831, 16.806], [2.92, 9.592, 20.864], [8.846, 8.946, 18.212], [3.826, 1.886, 23.109], [7.734, 0.438, 23.111], [5.369, 0.333, 19.567], [5.782, 4.069, 19.595], [8.118, 7.493, 19.422], [3.475, 7.104, 19.046], [6.491, 7.48, 22.283], [0.927, 3.745, 21.5], [4.788, 7.502, 23.502], [10.007, 3.67, 23.088], [9.784, 1.406, 17.19], [9.005, 6.06, 18.359], [3.801, 4.998, 19.153], [0.507, 0.208, 19.573], [3.216, 7.006, 16.855], [7.861, 1.51, 20.74], [7.492, 2.288, 18.244], [9.084, 9.26, 22.904], [1.002, 7.327, 17.55], [4.421, 10.501, 16.084], [6.124, 5.649, 13.596], [9.353, 1.962, 18.981], [7.55, 8.238, 23.676], [7.837, 6.362, 21.138], [8.7, 5.289, 22.663], [5.217, 2.136, 21.676], [4.487, 8.851, 19.363], [2.24, 2.296, 22.027], [4.42, 5.576, 21.254], [4.544, 5.403, 17.314], [1.855, 5.202, 22.506], [2.504, 0.178, 23.268], [8.009, 9.193, 21.194], [5.912, 4.058, 21.521], [0.689, 9.466, 16.511], [7.159, 3.95, 15.57], [1.921, 4.899, 20.072], [9.783, 6.949, 23.149], [3.699, 9.116, 22.738], [7.784, 8.663, 15.956], [5.106, 0.949, 12.719], [4.157, 3.837, 23.583], [5.018, 0.197, 23.229], [7.545, 3.476, 22.567], [4.568, 10.014, 14.218], [10.228, 3.701, 18.758], [0.499, 5.559, 18.774], [4.103, 4.138, 14.883], [8.911, 1.981, 22.446], [5.178, 2.964, 12.463], [-0.268, 0.532, 23.056], [3.658, 3.038, 18.67], [5.524, 2.14, 18.706], [6.354, 0.296, 21.603], [0.256, 9.108, 18.481], [2.674, 1.063, 16.053], [2.403, 7.53, 22.964], [1.213, 0.4, 21.535], [7.099, 6.716, 16.317], [0.819, 7.007, 21.757], [5.324, 8.95, 21.336], [-0.132, 2.079, 20.978], [10.098, 5.295, 21.115], [0.361, 8.976, 21.872], [4.562, 7.173, 15.389], [0.195, 7.484, 19.838], [0.344, 4.028, 12.276], [3.23, 3.846, 12.804], [0.823, 0.036, 13.378], [7.609, 1.541, 16.058], [0.976, 7.396, 11.876], [3.087, 1.358, 12.786], [7.19, 8.479, 14.162], [7.078, 3.49, 13.312], [9.442, 2.396, 14.153], [6.425, 10.03, 16.56], [5.236, 7.812, 13.396], [8.257, 10.126, 13.103], [8.716, 5.398, 16.239], [3.793, 9.055, 17.424], [2.097, 5.112, 17.514], [0.498, 0.896, 15.313], [1.947, 7.396, 15.264], [3.026, 3.192, 16.436], [9.614, 7.485, 15.699]]}, "notes_on_the_results": {"known_limit": "Where our DFT code holds a lanthanide's 4f shell in the core, it uses pslibrary's PAW files with an added f projector. That projector was set by agreement with VASP, so a repeat in VASP isn't wholly independent. "}, "run_times": ["melt and quench of 2 cells with the learned potential PET-MAD, 64 runs (164 atoms): 2,476 to 5,236 s each on 4 vCPUs (AMD EPYC, Intel Xeon).", "r²SCAN relaxation in VASP, 128 runs (164 atoms): 1,748 to 6,874 s each on 16 vCPUs (AMD EPYC, Intel Xeon).", "HSE06 single point in VASP, 4 runs (164 atoms): 1,313 to 2,103 s each on 16 vCPUs (AMD EPYC, Intel Xeon)."]}